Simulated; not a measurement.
{"material": "amorphous SiO₂/largely crystalline HfO₂ with an oxide layer of 75% Pr and 25% Sr", "family": "dipole layers between amorphous silica and largely crystalline hafnia", "design": {"dopant": "Sr", "codopant": "Pr", "share": 75}, "added_cations_1e14_per_cm2": {"Pr": 5.44, "Sr": 1.81}, "method": "Learned potentials made this structure. NEP89 quenched the two films, and PET-MAD relaxed them, and then, with every mass set to 25 u, melted the middle of the stack at 5000 K, held it at 3200 K for 4.5 ps, cooled it to 1400 K in 9 ps and then to 100 K, and relaxed it. r²SCAN in our DFT code at 500 eV (PAW, Γ point, dipole correction) then relaxed it for up to 12 steps, towards 0.12 eV/Å. Atoms tagged 0 stayed where the potentials put them, and those tagged 2 moved as one body. The undoped stacks' and crystalline oxides' values were calculated beforehand in our DFT code, with the same PAW files. A threshold shift is the vacuum step of a blank, which is the same stack with a layer of HfO₂, less this stack's. The learned potential is poor for open 4f shells, so it melted La in place of Pr, and only the DFT relaxation tells the two apart. There Pr is trivalent, with its 4f electrons held in the core, so their levels are left out of the gap.", "check_against_measurements": "This method missed its check: for six elements, differences between mean shifts were 0.32 V off, where 0.25 was allowed and predicting no change gives 0.44. That supports a large change's direction, and not its size. The other quantities are unchecked. No measured shift was compared for Pr. Measured with Sr alone, in other stacks: the most negative of five caps of unknown dose (Kirsch et al., Applied Physics Letters, 2008), whose shifts were 0.25 to 0.6 V in size (Sivasubramani et al., VLSI Symposium 2007).", "limits": "There is no silicon channel, gate metal or fixed charge, and the layer was put at the interface by hand. The potentials have no explicit long-range electrostatics. PET-MAD's energies favour large dipoles more than r²SCAN's do, so it probably exaggerates differences between layers. The slab's free faces can set its gap. The melt's height is fixed by an assumed volume for each oxide, which the added thickness mostly repeats.", "note": "This is one small glass. Its step scatters from glass to glass by 0.6 to 1.2 V, depending on the layer, so only the mean of many is a prediction. A state's shares are as our DFT code divides it among the atoms, and another division would give other shares.", "caution": "Some of these results are doubtful; see the notes after them.", "zero_of_the_shifts": "The blank only adds HfO₂ to HfO₂, which should shift nothing, yet its vacuum step lies 0.26 ± 0.05 V from that of the stack with no layer, for an unknown cause. So the zero of these shifts is unsure by about that much, and those from the blank were mostly more negative than the measured ones.", "threshold_shift_of_all_cells_V": {"mean": -0.801, "standard_error": 0.067, "cells": 128, "mean_from_the_stack_with_no_layer": -0.536}, "r2SCAN": {"vacuum_step_hafnia_less_silica_eV": -0.087, "slab_gap_eV": 3.939, "highest_filled_state_shares": {"Si": 0.0, "O": 0.95, "Hf": 0.04, "Pr": 0.01, "Sr": 0.0}, "lowest_empty_state_shares": {"Si": 0.13, "O": 0.64, "Hf": 0.03, "Pr": 0.16, "Sr": 0.04}, "threshold_shift_V": -2.005, "largest_force_left_eV_per_angstrom": 0.2, "dopants": {"Pr": {"effective_coordination_number": 5.91, "oxygen_bond_angstrom": 2.429, "share_of_its_oxygens_on_Si": 0.32, "share_of_its_oxygens_on_Hf": 0.71}, "Sr": {"effective_coordination_number": 5.69, "oxygen_bond_angstrom": 2.528, "share_of_its_oxygens_on_Si": 0.64, "share_of_its_oxygens_on_Hf": 0.36}}, "Si_O_Si_bridges": 43, "oxygens_on_one_Si": 10, "O_O_bonds": 0}, "structure_from_the_learned_potentials": {"cell_angstrom": [10.5, 10.5, 29.0], "elements": "Si O Si Si Si O O O O Si O O Si O O O O O Si O O Si O O Si Si O Si O Si O O O O Si O O Si O Si O O O Si Si O Si Si Si O Si O O O Si O O O O O O O O Si O O O O O Si O O O Hf Hf Hf Hf Hf Hf O Hf O Hf O O O O O Hf Hf O O O O Hf O O O Hf O O O O O Hf O O O O Hf Hf Hf Hf O O O O O O O O Hf O Hf O O O Hf O O O O Hf O O O O Hf O Hf O O Hf O O Pr Pr O O O O O O O Pr Pr O Pr O Pr Sr Sr O", "tags": "1111011000111011111000110010011000100100011110010011110001100100001101111212212111112121222112222111121212112122121122111121122111221122222212221111111111111111111", "positions_angstrom": [[8.935, 8.887, 11.821], [9.545, 10.437, 11.848], [6.314, 8.005, 11.651], [2.608, 7.794, 9.277], [8.864, 7.868, 6.234], [10.063, 2.4, 11.822], [2.008, 7.032, 10.59], [5.533, 2.681, 6.572], [7.373, 4.471, 5.932], [2.384, 2.802, 8.787], [2.796, 9.966, 13.091], [9.169, 3.969, 10.138], [4.707, 4.243, 11.556], [10.433, 10.126, 8.463], [3.277, 9.312, 9.406], [8.854, 1.282, 9.667], [9.007, 8.255, 10.283], [3.127, 1.524, 9.549], [7.88, 7.558, 9.314], [9.747, 3.645, 5.283], [7.304, 3.575, 8.376], [9.928, 2.061, 5.663], [6.765, 6.708, 12.442], [9.686, 8.042, 12.922], [4.35, 5.27, 8.692], [6.373, 3.944, 7.082], [0.639, 6.276, 15.659], [0.784, 9.171, 7.45], [3.167, 4.187, 8.572], [1.978, 5.864, 11.75], [0.614, 4.925, 11.632], [6.188, 0.344, 5.553], [8.029, 0.079, 7.398], [1.421, 7.861, 8.136], [0.048, 3.653, 10.834], [2.064, 2.247, 7.324], [4.922, 0.519, 7.906], [5.771, 1.251, 11.645], [10.311, 8.581, 6.313], [8.949, 4.845, 6.064], [3.718, 6.763, 8.771], [2.133, 6.604, 13.135], [7.351, 9.206, 12.095], [8.451, 4.603, 8.875], [4.12, 0.226, 9.288], [1.906, 10.106, 6.767], [2.13, 1.106, 6.191], [8.906, 1.301, 11.272], [5.07, 1.144, 6.405], [5.334, 5.141, 7.423], [4.343, 9.566, 13.236], [4.808, 8.519, 12.045], [5.273, 0.295, 10.44], [7.854, 5.958, 9.436], [7.746, 10.481, 5.793], [3.649, 1.097, 5.607], [9.071, 6.394, 5.559], [5.128, 4.888, 10.105], [4.832, 2.588, 11.495], [9.815, 1.931, 7.292], [0.899, 1.515, 5.192], [5.289, 0.526, 13.064], [9.45, 4.824, 7.621], [9.256, 0.728, 8.231], [8.181, 7.773, 7.719], [7.981, 8.925, 5.353], [3.098, 4.626, 11.646], [7.359, 1.611, 11.699], [8.751, 1.072, 5.075], [0.317, 4.697, 15.839], [6.447, 7.975, 9.985], [1.138, 3.066, 9.795], [6.897, 1.585, 18.53], [7.032, 9.239, 23.495], [2.982, 3.172, 16.211], [8.782, 6.655, 22.396], [5.279, 1.403, 22.394], [3.47, 3.632, 20.038], [5.279, 6.652, 22.398], [8.891, 1.606, 20.28], [7.023, 3.208, 19.793], [5.376, 4.33, 19.981], [8.58, 0.44, 18.473], [5.226, 7.228, 20.356], [1.778, 0.034, 23.865], [8.511, 9.438, 19.772], [0.034, 5.246, 21.917], [0.17, 7.211, 18.38], [0.031, 9.242, 23.496], [1.779, 6.653, 22.401], [0.027, 10.496, 21.912], [0.619, 4.559, 17.48], [3.914, 2.827, 18.175], [3.528, 10.491, 21.91], [0.03, 3.99, 23.498], [7.031, 2.516, 22.106], [1.778, 2.84, 23.922], [0.159, 10.048, 18.663], [5.564, 1.974, 15.042], [7.42, 2.457, 14.523], [7.135, 4.224, 18.085], [8.781, 8.091, 23.923], [1.84, 7.96, 20.291], [5.279, 0.032, 23.867], [6.989, 8.126, 19.895], [0.031, 7.772, 22.106], [5.687, 9.506, 18.987], [5.151, 3.615, 15.975], [8.778, 0.032, 23.871], [3.694, 8.481, 19.72], [8.781, 1.404, 22.396], [3.53, 9.239, 23.494], [10.383, 8.406, 19.91], [1.78, 8.093, 23.925], [1.77, 2.397, 20.248], [7.042, 7.24, 18.139], [7.032, 10.489, 21.91], [3.529, 7.766, 22.109], [5.294, 0.642, 16.487], [8.786, 7.013, 20.288], [3.189, 10.191, 18.661], [4.853, 0.941, 18.506], [0.03, 2.524, 22.103], [1.524, 10.219, 17.217], [8.993, 4.128, 19.859], [7.031, 7.766, 22.107], [8.777, 5.282, 23.868], [1.926, 6.461, 17.528], [3.605, 2.251, 14.519], [3.12, 5.279, 16.325], [5.28, 2.84, 23.92], [3.526, 5.239, 21.914], [10.386, 2.772, 19.621], [2.068, 1.553, 16.855], [7.028, 5.24, 21.912], [3.529, 2.517, 22.107], [5.278, 5.281, 23.87], [3.529, 3.988, 23.498], [8.782, 2.84, 23.924], [1.777, 1.405, 22.392], [5.133, 1.783, 20.32], [5.28, 8.091, 23.921], [7.03, 3.988, 23.496], [1.78, 5.283, 23.877], [3.739, 7.399, 18.1], [6.263, 8.814, 16.442], [0.987, 8.38, 14.333], [4.747, 8.855, 14.616], [1.16, 3.528, 15.07], [2.698, 5.161, 19.102], [1.976, 8.382, 16.51], [6.323, 6.433, 15.605], [5.384, 4.579, 12.954], [8.13, 10.318, 16.641], [5.201, 5.379, 17.775], [8.893, 5.66, 18.086], [9.787, 1.996, 17.847], [7.386, 5.134, 14.133], [0.382, 10.408, 15.477], [9.442, 1.764, 15.52], [4.226, 6.358, 14.306], [2.279, 1.792, 12.72], [9.234, 4.403, 15.597]]}, "structure_after_r2SCAN": {"cell_angstrom": [10.5, 10.5, 29.0], "elements": "Si O Si Si Si O O O O Si O O Si O O O O O Si O O Si O O Si Si O Si O Si O O O O Si O O Si O Si O O O Si Si O Si Si Si O Si O O O Si O O O O O O O O Si O O O O O Si O O O Hf Hf Hf Hf Hf Hf O Hf O Hf O O O O O Hf Hf O O O O Hf O O O Hf O O O O O Hf O O O O Hf Hf Hf Hf O O O O O O O O Hf O Hf O O O Hf O O O O Hf O O O O Hf O Hf O O Hf O O Pr Pr O O O O O O O Pr Pr O Pr O Pr Sr Sr O", "tags": "1111011000111011111000110010011000100100011110010011110001100100001101111212212111112121222112222111121212112122121122111121122111221122222212221111111111111111111", "positions_angstrom": [[8.804, 8.926, 11.825], [9.462, 10.457, 11.844], [6.126, 8.176, 11.506], [2.612, 7.804, 9.263], [8.864, 7.868, 6.234], [10.027, 2.441, 11.817], [1.962, 7.085, 10.565], [5.533, 2.681, 6.572], [7.373, 4.471, 5.932], [2.384, 2.802, 8.787], [2.696, 10.134, 13.033], [9.215, 4.077, 10.151], [4.815, 4.327, 11.511], [10.433, 10.126, 8.463], [3.267, 9.321, 9.373], [8.867, 1.318, 9.652], [8.919, 8.269, 10.303], [3.1, 1.509, 9.506], [7.82, 7.583, 9.298], [9.747, 3.645, 5.283], [7.304, 3.575, 8.376], [9.928, 2.061, 5.663], [6.383, 6.822, 12.278], [9.464, 8.069, 12.981], [4.35, 5.27, 8.692], [6.373, 3.944, 7.082], [0.566, 6.746, 15.637], [0.784, 9.171, 7.45], [3.167, 4.187, 8.572], [2.011, 5.982, 11.78], [0.751, 4.893, 11.654], [6.188, 0.344, 5.553], [8.029, 0.079, 7.398], [1.421, 7.861, 8.136], [0.087, 3.68, 10.833], [2.064, 2.247, 7.324], [4.922, 0.519, 7.906], [5.722, 1.375, 11.505], [10.311, 8.581, 6.313], [8.949, 4.845, 6.064], [3.718, 6.763, 8.771], [2.059, 6.82, 13.118], [7.224, 9.281, 12.028], [8.439, 4.629, 8.881], [4.096, 0.235, 9.268], [1.906, 10.106, 6.767], [2.13, 1.106, 6.191], [8.869, 1.344, 11.257], [5.07, 1.144, 6.405], [5.334, 5.141, 7.423], [4.264, 9.822, 13.128], [4.654, 8.758, 11.915], [5.29, 0.33, 10.363], [7.799, 5.98, 9.421], [7.746, 10.481, 5.793], [3.649, 1.097, 5.607], [9.071, 6.394, 5.559], [5.199, 4.963, 10.052], [4.843, 2.707, 11.238], [9.815, 1.931, 7.292], [0.899, 1.515, 5.192], [5.2, 0.749, 12.941], [9.45, 4.824, 7.621], [9.256, 0.728, 8.231], [8.181, 7.773, 7.719], [7.981, 8.925, 5.353], [3.315, 4.976, 11.745], [7.323, 1.677, 11.626], [8.751, 1.072, 5.075], [0.337, 5.14, 15.749], [6.37, 8.08, 9.862], [1.119, 3.078, 9.759], [6.986, 2.249, 18.192], [7.137, 9.995, 23.121], [3.099, 3.805, 15.911], [8.887, 7.411, 22.022], [5.385, 2.159, 22.02], [3.632, 4.286, 19.726], [5.385, 7.409, 22.024], [9.0, 2.413, 19.88], [7.191, 3.916, 19.402], [5.515, 5.015, 19.643], [8.676, 1.118, 18.234], [5.338, 7.946, 19.992], [1.884, 0.79, 23.491], [8.644, 10.143, 19.542], [0.14, 6.002, 21.543], [0.267, 7.788, 18.105], [0.136, 9.998, 23.122], [1.885, 7.409, 22.027], [0.133, 11.252, 21.538], [0.614, 4.948, 17.395], [4.035, 3.533, 17.803], [3.634, 11.247, 21.536], [0.136, 4.746, 23.124], [7.137, 3.272, 21.732], [1.884, 3.596, 23.548], [0.247, 10.628, 18.261], [5.608, 2.693, 14.592], [7.529, 3.013, 14.217], [7.219, 4.861, 17.685], [8.887, 8.847, 23.549], [1.973, 8.618, 19.876], [5.385, 0.788, 23.493], [7.102, 8.841, 19.566], [0.137, 8.528, 21.732], [5.812, 10.212, 18.604], [5.242, 4.324, 15.578], [8.884, 0.788, 23.497], [3.822, 9.181, 19.352], [8.887, 2.16, 22.022], [3.636, 9.996, 23.12], [10.484, 9.055, 19.557], [1.886, 8.849, 23.55], [1.866, 3.131, 19.851], [7.117, 7.928, 17.817], [7.138, 11.246, 21.536], [3.635, 8.522, 21.735], [5.377, 1.346, 16.07], [8.86, 7.708, 19.912], [3.3, 10.839, 18.237], [4.963, 1.642, 18.099], [0.136, 3.28, 21.729], [1.631, 10.82, 16.863], [9.081, 4.894, 19.45], [7.137, 8.522, 21.733], [8.883, 6.038, 23.494], [2.056, 7.108, 17.33], [3.627, 2.908, 14.183], [3.126, 5.892, 16.059], [5.386, 3.596, 23.546], [3.632, 5.995, 21.54], [10.549, 3.614, 19.1], [2.224, 2.125, 16.456], [7.134, 5.996, 21.538], [3.635, 3.273, 21.733], [5.384, 6.037, 23.496], [3.635, 4.744, 23.124], [8.888, 3.597, 23.55], [1.883, 2.161, 22.018], [5.149, 2.468, 19.936], [5.386, 8.847, 23.547], [7.136, 4.744, 23.122], [1.886, 6.039, 23.503], [3.89, 8.093, 17.723], [6.292, 9.44, 16.18], [0.955, 8.68, 14.155], [4.705, 9.122, 14.488], [1.183, 4.054, 14.902], [2.862, 5.848, 18.788], [1.978, 8.949, 16.229], [6.468, 6.982, 15.397], [5.646, 4.436, 12.867], [8.23, 10.926, 16.382], [5.278, 6.036, 17.454], [8.919, 6.398, 17.69], [9.926, 2.546, 17.486], [7.481, 5.542, 14.012], [0.553, 11.0, 14.986], [9.391, 2.24, 15.273], [4.37, 6.644, 13.983], [1.811, 1.827, 13.297], [9.266, 4.866, 15.459]]}, "notes_on_the_results": {"known_limit": "Where our DFT code holds a lanthanide's 4f shell in the core, it uses pslibrary's PAW files with an added f projector. That projector was set by agreement with VASP, so a repeat in VASP isn't wholly independent. "}, "run_times": ["melt and quench of 2 cells with the learned potential PET-MAD, 64 runs (163 atoms): 2,326 to 5,967 s each on 4 vCPUs (AMD EPYC, Intel Xeon).", "r²SCAN relaxation in our DFT code, 128 runs (163 atoms): 181 to 1,067 s each on 16 vCPUs (AMD EPYC, Intel Xeon).", "HSE06 single point in our DFT code, 4 runs (163 atoms): 485 to 1,467 s each on 16 vCPUs (AMD EPYC, Intel Xeon)."]}